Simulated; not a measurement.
{"formula": "ScAl2F9", "space_group": "P-3m1", "property": "surface energy and band edges", "of": {"face": "(0 1 -1 1)", "terminations": ["F, with ScAl2F6 at 2.00 Å beneath it as cut", "F, with F at 0.13 Å and ScAl2F6 at 2.00 Å beneath it as cut"]}, "method": {"name": "r²SCAN on a slab", "program": "dft"}, "notes": ["The cut isn't flat, but goes round some atoms.", "The cut breaks 7.1 Al–F (1.79 to 1.82 Å) bonds per nm², for the two new faces together.", "The slab's two sides differ, so its energy and stress are their means, and any pair of numbers is in the order of the terminations.", "The slab is bare and stoichiometric. A learned potential (PET-OMat) chose its cut.", "The remaining notes are on the crystal's structure and ground state.", "The gap of a halide in r²SCAN is typically 25 to 35% too narrow, by our tests."], "caution": "Some of these results are doubtful; see the notes after them.", "structure": {"cell": {"a": 5.269, "c": 6.531}, "sites": [["Sc", "1a", 0, 0, 0], ["Al", "2d", "1/3", "2/3", 0.3471], ["F", "3f", 0.5, 0, 0.5], ["F", "6i", 0.1749, 0.8251, 0.1843]], "relaxed_in": "r²SCAN", "starting_structure": "a calculated one, made by putting other elements into a structure from the Materials Project or the Crystallography Open Database and relaxing it with the learned potential PET-OMat", "slab": {"atoms": 60, "thickness_A": 18.7, "surface_cell": {"a": 5.27, "b": 8.39, "gamma": 108.3}}}, "values": {"mean_surface_energy_J_per_m2": null, "ionisation_energy_eV": null, "electron_affinity_eV": null}, "ground_state": {"method": "r²SCAN", "program": "dft", "energy_above_hull_meV_per_atom": 15, "magnetic_order": "none"}, "notes_on_the_results": {"notes": ["As cut, the slab has an electric field inside, from a polar cut or from charge that passes between its sides, and it wasn't relaxed. Another termination of this face needn't have one. Such a field tilts a slab's levels, and makes its energy depend on its thickness. So its figures are unreliable, and none is given as a value."], "on_the_method": {"known_error": "None applies, since it gives no value."}}, "run_times": {"this_property": ["The learned potential PET-OMat, first guess at the structure, which DFT may not use (12 atoms): 10 s on 4 vCPUs (AMD EPYC).", "The learned potential PET-OMat, screening and relaxations of candidate slabs, 3 runs (at most 128 atoms): from 1.9 min (1 face) to 22 min (12 faces) on 16 vCPUs (AMD EPYC), summing to 27 min.", "r²SCAN relaxation in a fixed cell, 6 runs (cell with vacuum): from 27 s (72 atoms, 4 k-points, 5 steps) to 60 s (120 atoms, 8 k-points, 7 steps) on 16 vCPUs (AMD EPYC), summing to 4.3 min.", "r²SCAN single point, 11 runs: from 10 s (72 atoms, 3 k-points, cell with vacuum) to 2.5 min (60 atoms, 121 k-points, cell with vacuum) on 16 vCPUs (AMD EPYC), summing to 6.7 min.", "r²SCAN single point, 5 runs: from 12 s (12 atoms, 112 k-points) to 39 s (48 atoms, 6 k-points, cell with vacuum) on 4 vCPUs (AMD EPYC), summing to 1.7 min.", "r²SCAN single point with band energies, 3 runs (cell with vacuum): from 51 s (72 atoms, 12 k-points, bands at 18 k-points) to 85 s (120 atoms, 6 k-points, bands at 17 k-points) on 16 vCPUs (AMD EPYC), summing to 3.4 min.", "r²SCAN single point with band energies, 2 runs (12 atoms, bands at 1 k-point): 6 s (36 k-points) and 7 s (4×4×4 k-mesh) on 4 vCPUs (AMD EPYC).", "HSE06 single point with band energies (12 atoms, 36 k-points, bands at 2 k-points): 11 s on 16 vCPUs (AMD EPYC).", "HSE06 single point, 3 runs (cell with vacuum): from 45 s (72 atoms, 3 k-points) to 2.5 min (72 atoms, 4 k-points) on 16 vCPUs (AMD EPYC), summing to 4.3 min.", "Together these used 12 vCPU-hours.", "These runs were for 4 cuts of its faces together."]}}